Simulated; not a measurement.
{"formula": "Cs2MnO4", "space_group": "Pnma", "property": "dielectric response", "method": {"name": "r²SCAN+U (U = 1.7 eV on Mn) finite displacements for the vibrations and the Born charges, by forces and Berry phases, and HSE06 perturbation theory for the electronic permittivity, at 0 K, in its magnetic order", "program": "dft", "known_error": "In our tests of this method on magnetic insulators in which HSE06 gave a value, most of them with a U, the electronic permittivity was typically 5% from the measured one (12 crystals, whose mean errors reached 10%), and the static one typically 7% (15, many measured at room temperature, whose mean errors reached 21%)."}, "notes": ["Perturbation theory here doesn't take r²SCAN with spin, so the electronic permittivity is HSE06's, on the same structure.", "The indices and the reflectance, at normal incidence, hold well below the gap and above the vibrations, and the polarisability is by Clausius and Mossotti's relation. A single permittivity is a mean over directions, and the single index and the reflectance follow from the mean electronic permittivity. The principal indices are listed lowest first, and the birefringence is their spread.", "Tensors have x along a and y in the plane of a and b, and a Born tensor is that of the atom at its site's listed position, with a row for each direction of the field. An element's sites are numbered in the structure's order.", "The listed frequencies are harmonic, at Γ and transverse, with each degenerate set given once. Stability away from Γ wasn't calculated.", "The remaining notes are on the crystal's structure and ground state.", "In our tests on oxides, the gap in r²SCAN with a U missed measured ones by 0.5 eV on average, and was about as often too wide as too narrow.", "r²SCAN+U can choose the wrong magnetic order, or give one to a crystal that really has none."], "caution": "Some of these results are doubtful; see the notes after them.", "structure": {"cell": {"a": 8.421, "b": 6.307, "c": 11.141}, "sites": [["Cs", "4c", 0.0143, 0.25, 0.1939], ["Cs", "4c", 0.3321, 0.25, 0.9099], ["Mn", "4c", 0.2641, 0.25, 0.5804], ["O", "4c", 0.2075, 0.25, 0.439], ["O", "4c", 0.4583, 0.25, 0.5849], ["O", "8d", 0.1929, 0.0387, 0.6475]], "relaxed_in": "r²SCAN+U (U = 1.7 eV on Mn)", "starting_structure": "a measured one from the Crystallography Open Database"}, "values": {"static_permittivity": 7.31, "electronic_permittivity": 2.85, "ionic_permittivity": 4.47, "refractive_index": 1.69, "principal_refractive_indices": [1.677, 1.681, 1.703], "birefringence": 0.026, "reflectance_below_the_gap": 0.065, "electronic_polarisability_Å3_per_formula_unit": 13.5, "static_permittivity_tensor": [[6.68, 0, 0], [0, 8.33, 0], [0, 0, 6.92]], "electronic_permittivity_tensor": [[2.83, 0, 0], [0, 2.9, 0], [0, 0, 2.81]], "born_charges_e": [{"site": "Cs1", "mean": 1.46, "tensor": [[1.37, 0, 0.06], [0, 1.49, 0], [0.03, 0, 1.52]]}, {"site": "Cs2", "mean": 1.35, "tensor": [[1.45, 0, -0.03], [0, 1.36, 0], [0.02, 0, 1.24]]}, {"site": "Mn", "mean": 2.69, "tensor": [[2.63, 0, 0.39], [0, 3.13, 0], [0.46, 0, 2.3]]}, {"site": "O1", "mean": -1.36, "tensor": [[-0.93, 0, -0.56], [0, -0.91, 0], [-0.51, 0, -2.23]]}, {"site": "O2", "mean": -1.32, "tensor": [[-2.44, 0, -0.1], [0, -0.82, 0], [-0.21, 0, -0.69]]}, {"site": "O3", "mean": -1.41, "tensor": [[-1.04, -0.44, 0.19], [-0.49, -2.12, 0.71], [0.14, 0.6, -1.07]]}], "infrared_active_frequencies_cm-1": [39, 53, 63, 64, 65, 66, 76, 82, 93, 101, 102, 104, 109, 110, 119, 124, 250, 342, 346, 346, 355, 364, 401, 407, 848, 853, 859, 866, 870, 915, 930], "permittivity_that_each_adds": [0.02, 0.12, 0.07, 0.01, 0.09, 0.1, 1.02, 0.02, 0.84, 0.25, 0.8, 0.01, 0.51, 0.0, 0.07, 0.13, 0.0, 0.05, 0.03, 0.02, 0.0, 0.0, 0.0, 0.0, 0.12, 0.04, 0.02, 0.01, 0.06, 0.03, 0.01], "other_optical_frequencies_cm-1": [32, 43, 44, 45, 49, 52, 53, 53, 54, 57, 57, 60, 69, 79, 80, 83, 88, 92, 100, 101, 104, 105, 106, 111, 112, 114, 115, 120, 125, 251, 258, 265, 342, 347, 347, 350, 353, 355, 362, 400, 402, 848, 849, 852, 856, 861, 866, 868, 912, 925], "highest_polar_longitudinal_frequency_cm-1": 941}, "ground_state": {"method": "r²SCAN+U", "program": "dft", "energy_above_hull_meV_per_atom": 0, "magnetic_order": "ferromagnetic", "kind_of_order_is_decided_in_this_method": false}, "notes_on_the_results": {"notes": ["Those differ slightly, which adds to the error of any difference between the runs, and can by itself fail a check.", "Of the 4.47 that the ions add to the mean permittivity, 1.02 comes from the vibration at 76 cm⁻¹ (kinetic energy 67% O, 19% Cs and 15% Mn), 0.84 from that at 93 cm⁻¹ (38% O, 35% Cs and 26% Mn) and 0.80 from that at 102 cm⁻¹ (48% O, 27% Mn and 25% Cs). The lowest vibration that adds 0.1 or more is at 53 cm⁻¹ (98% Cs), and adds 0.12. The polar vibrations' mean frequency, weighted by what each adds and taken over inverse squares, is 91 cm⁻¹.", "The lowest optical vibration's kinetic energy is 73% Cs and 19% O, and the highest one's 68% O and 32% Mn.", "Where the gap without exact exchange is narrow or closed, as it is here, HSE06's electronic permittivity can be far off.", "The structure's symmetry forbids piezoelectricity.", "A comparison in PBEsol, with a U of 3.9 eV on Mn, on the crystal relaxed again, gave no result. One of its runs stopped before its end. That relaxation, and any run in PBEsol with phonons or Berry phases, count in this record's times, but not in its values.", "The remaining notes are on the crystal's structure and ground state.", "The magnetic order is undecided, since the lowest states are too close to rank with confidence.", "The gap depends on the order: in r²SCAN+U and on the same k-points, another state, with opposed spins and no net moment, has a gap that is 0.20 eV wider."]}, "run_times": {"this_property": ["r²SCAN+U finite-difference Γ-point phonons with their ground state (28 atoms, 72 k-points, spin-polarised): 25 min on 16 vCPUs (AMD EPYC).", "r²SCAN+U single point with Berry-phase polarisation, 27 runs (28 atoms, 120 k-points, spin-polarised): 40 s to 3.5 min each on 16 vCPUs (AMD EPYC), summing to 52 min.", "HSE06 single point (28 atoms, 18 k-points, spin-polarised): 15 min on 16 vCPUs (AMD EPYC).", "HSE06 DFPT permittivity and Born charges with their ground state (28 atoms, 18 k-points, further k-points of its own for the field's response, spin-polarised): 14 min on 32 vCPUs (AMD EPYC).", "r²SCAN+U finite-difference Γ-point phonons with their ground state (28 atoms, 280 k-points, spin-polarised): 3.9 h on 16 vCPUs (AMD EPYC).", "PBEsol+U single point (28 atoms, 16 k-points, spin-polarised): 15 s on 16 vCPUs (Intel Xeon).", "PBEsol+U single point, 3 runs (28 atoms, spin-polarised): from 28 s (16 k-points) to 1.8 min (72 k-points) on 4 vCPUs (Intel Xeon), summing to 3.9 min.", "PBEsol+U search for the lowest filling of the orbitals (28 atoms, 8 k-points, spin-polarised, light settings): 7.9 min on 4 vCPUs (Intel Xeon 6975P-C).", "PBEsol+U relaxation (28 atoms, 36 k-points, spin-polarised, 6 steps): 29 s on 16 vCPUs (Intel Xeon).", "PBEsol+U single point with band energies, 2 runs (28 atoms, 72 k-points, spin-polarised): 23 s (bands at 11 k-points) and 28 s (bands at 74 k-points) on 16 vCPUs.", "PBEsol+U DFPT Γ-point phonons, permittivity and Born charges with their ground state, unfinished (28 atoms, 72 k-points, spin-polarised): 1.8 h on 16 vCPUs (AMD EPYC).", "Together these used 123 vCPU-hours."]}}